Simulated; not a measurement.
{"step": "MoO2Cl2* + Al* → MoO2Cl* + AlCl*", "face": "Mo(321)", "about": "Part of a network of reactions for the thermal atomic layer deposition of Mo on itself. The slab was cut from the crystal at rev-vdW-DF2's lattice (a = 3.149 Å), and is 8.2 Å thick, with its lowest 45% of atoms held. It has narrow (110) terraces, between close-packed steps. In rev-vdW-DF2's tests of this slab with Cl, CO and an adatom, a finer k-mesh than the energies' moved an energy of adsorption by up to 0.02 eV (0.9%), a wider cell (where the site was the same) by 0.010 eV (0.5%), and more held layers by 0.007 eV (0.4%), where the percentages are of those energies' mean size.", "method": "Plane-wave PAW DFT in our DFT code. rev-vdW-DF2 made the structures and vibrations, from starts that learned potentials proposed, and r²SCAN+rVV10, optB88-vdW and RPBE are single points on those structures. optB88-vdW is close kin to rev-vdW-DF2, so their agreement shows little, and RPBE has no dispersion, so it binds large fragments too weakly. A star marks what is adsorbed. Each fragment is alone in its cell on a clean face, where a film that grows is crowded and rough. Energies are electronic, with no zero-point energy unless they say so. The slab is Mo66, with its lowest 30 atoms held, in a cell of 1.11 nm² by 25 Å, with a dipole correction. Its k-mesh is 2×2 shifted for structures and 3×3 for energies, which are extrapolated from a Gaussian smearing of 0.2 eV. Each energy had a search for lower electronic states. rev-vdW-DF2's also tested for a magnet, and the other methods have spin only where it found one. Wavenumbers are with the slab held still, so by the reduced mass the stretch of a bond to one of its atoms is too low, by up to about half where that atom is much the lighter. Reactants and products are each at their lowest found, and apart, from runs that aren't among those timed here. For a metal complex that any cycle doses, a whole silane, H2, O2, O3 and N2O, that is only among the forms in which it lands from the gas. Atoms count as bonded within 1.22 times the sum of their covalent radii plus 0.1 Å, and hollows of different stacking aren't told apart.", "search": "The learned potential PET-MAD began 18 scans and 40 guesses with the bonds half made, and refined the lowest, which it also tried at 24 other places. Another learned potential climbed from 32 copies of the lowest tops. DFT tried 3 of the lowest paths, and a lower one may exist. Moves between sites and conformers are taken to be faster than the step. One calculator jumped between all these structures, which is the likely cause of any warning on its trajectory's energy.", "known_errors": ["Against 15 barriers of small molecules on Ru, Rh, Ir and NiAl, derived from measurements (three are those of functionals that match molecular beams, one of them RPBE), the mean absolute error was 0.41 eV (46% of the mean size) in rev-vdW-DF2, 0.50 (55%) in r²SCAN+rVV10, 0.35 (39%) in optB88-vdW and 0.16 (18%) in RPBE. On average rev-vdW-DF2 put the 7 from the gas 0.56 eV (77%) too low, the 5 splittings on the surface 0.29 eV (31%) too low and the 3 recombinations 0.28 eV (22%) too high. In rev-vdW-DF2, 29 differences between them of over 0.2 eV (0.87 on average) were 58% off, and 86% had the right sign. So rev-vdW-DF2 missed our pass mark (0.2 eV and 25%, with differences under 50% off and 85% right in sign). RPBE met it. Trends between faces are barely tested. No measured case had a halogen, a precursor or a large ligand, or was on Mo or a silicide.", "In all 26 whole reactions that were checked against tabulated enthalpies (of metal halides, carbonyls and RuO₄), all four methods put the way from the gaseous precursor to the film too far uphill, by a mean 1.6 to 1.9 eV a molecule (47% to 57% of the mean size). Their spread doesn't show this error, and how it's shared among the steps is unknown.", "A random 162 steps were searched again on PET-MAD alone, about three times as hard and from another seed. In rev-vdW-DF2 its top was over 0.1 eV lower (about 14% of a typical barrier) in 24, and that much higher in 11. Only 10 of the lower ones were converged saddles that lead to the products, and those were at most 0.5 eV lower.", "As a test of the program alone, VASP made r²SCAN+rVV10 single points on the same structures for 1099 steps of smaller fragments without spin. Its barriers differed from our DFT code's by a mean 0.004 eV (0.6% of their mean size), and by at most 0.03."], "outcome": "The top is a saddle that was converged on DFT's forces, with a negative curvature along its mode. DFT relaxations from its two sides gave the structures before and after it. Those could stop at 0.05 eV/Å, so either may be a shelf and no true minimum.", "top_above_the_reactants_eV": {"rev-vdW-DF2": 0.64, "r²SCAN+rVV10": 0.63, "optB88-vdW": 0.62, "RPBE": 0.43, "range": "0.21 eV, 36% of their mean size (0.02 eV without RPBE)"}, "reaction_energy_eV": {"rev-vdW-DF2": -0.2, "r²SCAN+rVV10": -0.17, "optB88-vdW": -0.19, "RPBE": -0.23, "range": "0.06 eV, 30% of their mean size (0.03 eV without RPBE)", "signs": "agree"}, "rates": {"about": "By transition-state theory, at kT/h over the highest in free energy of the top and the two sides, with no tunnelling, diffusion or count of equivalent paths. Where two fragments meet, a constant is per site, and is to be multiplied by both coverages. The adsorbate's atoms vibrate harmonically on a rigid slab, with imaginary modes and those under 50 cm⁻¹ raised to that, which understates the entropy of what is loosely bound.", "°C": [200, 300, 400], "forward": {"rev-vdW-DF2_zero_point_change_to_the_top_eV": -0.02, "rev-vdW-DF2_prefactor_over_the_top_at_300_°C_per_s": "1.9e+13", "log10_rate_constant_per_s": {"rev-vdW-DF2": [6.6, 7.8, 8.6], "r²SCAN+rVV10": [6.8, 7.9, 8.8], "optB88-vdW": [6.9, 8.0, 8.8], "RPBE": [8.9, 9.7, 10.3], "range": [2.3, 1.9, 1.7], "range_without_RPBE": [0.3, 0.2, 0.2]}}, "backward": {"rev-vdW-DF2_zero_point_change_to_the_top_eV": -0.01, "rev-vdW-DF2_prefactor_over_the_top_at_300_°C_per_s": "9.9e+12", "log10_rate_constant_per_s": {"rev-vdW-DF2": [4.2, 5.7, 6.8], "r²SCAN+rVV10": [4.6, 6.1, 7.2], "optB88-vdW": [4.5, 6.0, 7.0], "RPBE": [6.1, 7.3, 8.2], "range": [1.9, 1.6, 1.4], "range_without_RPBE": [0.4, 0.4, 0.4]}}}, "in_rev-vdW-DF2": {"apart": {"MoO2Cl2*": "Mo to 6 Mo; Cl to 1 Mo; Cl to 2 Mo; O to 2 Mo (×2)", "Al*": "Al to 6 Mo", "AlCl*": "Al to 6 Mo; Cl to 2 Mo", "MoO2Cl*": "Mo to 6 Mo; Cl to 1 Mo; O to 3 Mo; O to 2 Mo"}, "along_the_path": {"before": {"eV_against_the_top_on_the_structures_mesh": -0.5, "parting_Mo1–Cl3_Å": 2.47, "forming_Cl3–Al6_Å": 3.06, "bonded": "Mo to 4 Mo; Cl to 2 Mo; Cl to 1 Mo; O to 2 Mo (×2); Al to 6 Mo"}, "top": {"eV_against_the_top_on_the_structures_mesh": 0.0, "parting_Mo1–Cl3_Å": 4.21, "forming_Cl3–Al6_Å": 2.18, "bonded": "Mo to 4 Mo; Cl to 3 Mo; O to 2 Mo (×2); Al to 6 Mo"}, "after": {"eV_against_the_top_on_the_structures_mesh": -0.05, "parting_Mo1–Cl3_Å": 5.0, "forming_Cl3–Al6_Å": 2.14, "bonded": "Mo to 4 Mo; Cl to 3 Mo; O to 2 Mo (×2); Al to 6 Mo"}}, "at_the_top": {"bonds_to_the_slab_Å": {"Mo1–Mo(s)": [2.55, 2.62, 2.63, 2.88], "Cl2–Mo(s)": [2.63, 2.68, 2.97], "O4–Mo(s)": [1.94, 2.13], "O5–Mo(s)": [2.02, 2.09], "Al6–Mo(s)": [2.63, 2.7, 2.8, 2.99, 3.02, 3.08]}, "own_bonds_Å": {"Mo1–Cl2": 2.5, "Mo1–O4": 2.19, "Mo1–O5": 2.01, "Cl3–Al6": 2.18}, "bader_charge_e": -1.63, "bader_charges_e": {"Mo1": 0.88, "Cl2": -0.62, "Cl3": -0.8, "O4": -1.05, "O5": -1.06, "Al6": 1.02}, "work_function_eV": {"clean": 4.45, "with_it": 4.89}, "d_band_centre_of_the_bonded_atoms_when_clean_eV": -0.19, "largest_move_of_a_slab_atom_Å": 0.2, "wavenumbers_cm-1": "38i 47 70 81 120 143 163 168 180 201 214 245 284 367 448 454 487 534", "structure_Å": "Mo1 0.00 0.00 0.86; Cl2 0.50 2.35 1.57; Cl3 3.58 -1.52 2.48; O4 -2.07 -0.27 1.49; O5 0.08 -1.96 1.32; Al6 3.46 -3.02 0.90; Mo(s) -1.45 0.90 -1.45; Mo(s) 0.56 -0.93 -1.53; Mo(s) 1.54 1.47 -0.69; Mo(s) -1.61 -1.82 0.10; Mo(s) -0.52 3.37 -0.69; Mo(s) 2.49 3.90 0.01; Mo(s) -3.42 0.19 0.17; Mo(s) 0.62 -3.47 0.10; Mo(s) 4.54 -4.64 -1.40; Mo(s) 2.52 -2.77 -1.54; Mo(s) 3.56 -0.37 -0.66; Mo(s) 5.55 -2.18 -0.76; Mo(s) 2.50 -5.39 0.04"}}, "run_times": ["a search for a fragment's poses with the learned potential PET-MAD (71 atoms): 1,228 s on 16 vCPUs (AMD EPYC).", "a search for a step's saddles with the learned potential PET-MAD (72 atoms): 957 s on 16 vCPUs (Intel Xeon).", "rev-vdW-DF2 search for a saddle and its ends in our DFT code, with the learned potential PET-MAD choosing the steps, 2 runs (72 atoms): 496 to 1,468 s each on 16 vCPUs (AMD EPYC, Intel Xeon).", "rev-vdW-DF2 relaxation of a slab in our DFT code (66 atoms): 29 s on 16 vCPUs (AMD EPYC).", "rev-vdW-DF2 single point on a slab in our DFT code, with a search for lower electronic states, 3 runs (66 to 72 atoms): 16 to 427 s each on 16 vCPUs (AMD EPYC).", "r²SCAN+rVV10 single point on a slab in our DFT code, with a search for lower electronic states, 2 runs (66 to 72 atoms): 117 to 368 s each on 16 vCPUs (AMD EPYC, Intel Xeon).", "optB88-vdW single point on a slab in our DFT code, with a search for lower electronic states, 2 runs (66 to 72 atoms): 36 to 168 s each on 16 vCPUs (AMD EPYC, Intel Xeon).", "RPBE single point on a slab in our DFT code, with a search for lower electronic states, 2 runs (66 to 72 atoms): 34 to 81 s each on 16 vCPUs (AMD EPYC, Intel Xeon).", "searches for saddles and their ends with a learned potential, and not DFT (72 atoms): 22 s on one shared H100.", "rev-vdW-DF2 force constants of an adsorbate by finite differences in our DFT code (72 atoms): 560 s on 16 vCPUs (AMD EPYC)."]}